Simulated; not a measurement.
{"conductor": "Ru (hcp)", "grain_boundary": "asymmetric 22° boundary (10 -9 -1 7)/(5 -11 6 7)", "guest": "C", "series": ["One C atom in each repeat of the asymmetric 22° boundary (10 -9 -1 7)/(5 -11 6 7) of Ru (hcp)"], "method_of_the_energies": "Plane-wave PAW DFT in our DFT code, at 0 K, without vibrations or spin–orbit coupling. The periodic cell has 272 atoms, and two boundaries about 16 Å apart, which an inversion makes alike. r²SCAN relaxed its atoms (to 0.015 eV/Å, on a coarser mesh, and without the program's test for saddles) and its third vector. The energies are single points on a mesh of 18 k-points in the whole zone, in a single layer along the normal, with a Gaussian smearing of 0.15 eV extrapolated to none, and with the search for lower electronic states on. Those in PBEsol and RPBE are on r²SCAN's structures, scaled evenly to each method's own bulk volume. The plane waves fade out smoothly around 540 eV in r²SCAN, 510 eV in PBEsol and 510 eV in RPBE. The segregation energy is the cost of moving the guest to the boundary from the perfect crystal, so a negative one favours the boundary. In the perfect crystal the guest has the lowest of 3 forms that r²SCAN relaxed, in holes that a learned potential proposed or in an atom's place. That cell is fixed, and has 144 sites and 66 k-points. Any of the host's atoms that are gained or lost count at the bulk's energy. The clean boundary has the same cutoffs and k-points.", "method_of_the_resistance": "Landauer transmission at zero bias between two semi-infinite perfect crystals, from plane-wave PAW DFT in our DFT code, in r²SCAN, PBEsol and LAK (the meta-GGA of Lebeda, Aschebrock and Kümmel), all on one structure. The junction's potential comes from a slab of 400 atoms, with about 15 Å or more of each crystal, k-points that span 38 Å or more, a Gaussian smearing of 0.1 eV and no search for lower electronic states. Each crystal's potential comes from a bulk run of its own. The plane waves fade out smoothly around 540 eV in r²SCAN, 510 eV in PBEsol and 570 eV in LAK. The conductance per area, G, is averaged over the electrons' energies at 300 K, with the atoms at rest, and is summed over 50 inequivalent k-points in r²SCAN, on a fixed mesh of 12×8. With G₁ and G₂ the perfect crystals' ballistic conductances, the specific resistance is 1/G − (1/G₁ + 1/G₂)/2, a formula that takes the arriving electrons' directions to be randomised. 1 fΩ m² is 10⁻¹⁵ Ω m². The junction is one boundary of the periodic cell, cut midway to the next on each side, and not relaxed again. The program's second, refined self-consistent run was left out.", "structure_found_by": "The clean boundary is the lowest that r²SCAN relaxed after a search on learned potentials. The learned potential PET-MAD relaxed one C atom in each of 159 of the boundary's holes, which gave 101 unlike sites that lie within 4 Å of its plane and beside a disturbed atom. This series takes that potential's three lowest, and others spread evenly over its ranks. This one was number 3 from the lowest, and r²SCAN relaxed it, with no annealing. The guests repeat with the cell.", "tests": "For three lone O and C atoms at such boundaries in Ru and Cu, finer meshes at the boundary changed the segregation energy by at most 0.025 eV (2.5%). A finer sum over k-points, with 15 Å of each crystal in place of 11, changed the added resistance by at most 3% of itself. Thicker grains weren't tested with a guest. Without one, grains about 1.7 times as thick changed the resistance by 7% in MoSi2, by 4% in Cu and by under 2% in seven other conductors. On 15 ordered grain boundaries in 11 conductors, 25 Å of each crystal in the slab changed the resistance by at most 0.5%. As a second code, SIESTA with TBtrans repeated 21 of our smaller general boundaries and faults in PBEsol, on the same structures and by the same formula. Of those, 9 had guests, and all were drawn at random. Our DFT code's whole resistance differed from SIESTA's by a median 0.9%, and by at most 19%.", "lab_check": "We found no usable measurement of what a known amount of an impurity adds to a boundary's resistance. On elemental metals' clean boundaries this method missed its lab check, as in earlier studies, since real polycrystals resisted up to several times as much. These energies haven't been compared with measurements.", "geometry": {"chosen": "At random, from the boundaries with unlike planes on the two sides that fit a small periodic cell, are turned by over 15° and lie over 10° from a symmetric one. It stands for a general boundary, but isn't a draw from a real film's.", "lower grain": {"plane": "(10 -9 -1 7)", "along_x": "[-1 -4 5 -3]"}, "upper grain": {"plane": "(5 -11 6 7)", "along_x": "[-4 -1 5 -3]"}, "disorientation_deg": 22, "that_smallest_equivalent_rotation's_axis_from_the_boundary's_normal_deg": 68, "largest_strain_of_either_grain_in_the_plane_percent": 0.0, "r²SCAN_lattice_constants_A": [2.704, 2.704, 4.262]}, "guests_per_nm2": 0.84, "segregation_energy_eV": {"r²SCAN": -1.74, "PBEsol": -1.78, "RPBE": -1.53}, "resistance": {"r²SCAN": {"specific_resistance_fOhm_m2": 0.648, "conductance_per_fOhm_m2": 0.7828, "perfect_crystal's_ballistic_conductance_per_fOhm_m2": {"lower grain": 1.57, "upper grain": 1.61}, "percent_of_channels_reflected": {"lower grain": 50.2, "upper grain": 51.3}, "percent_that_must_reflect_for_want_of_a_channel_at_the_same_wavevector_of_this_cell": {"lower grain": 2.0, "upper grain": 4.0}, "change_in_the_resistance_on_every_other_k_point_percent": -0.1}, "PBEsol": {"specific_resistance_fOhm_m2": 0.654, "conductance_per_fOhm_m2": 0.7771, "perfect_crystal's_ballistic_conductance_per_fOhm_m2": {"lower grain": 1.56, "upper grain": 1.6}, "percent_of_channels_reflected": {"lower grain": 50.2, "upper grain": 51.4}, "percent_that_must_reflect_for_want_of_a_channel_at_the_same_wavevector_of_this_cell": {"lower grain": 2.0, "upper grain": 5.0}, "change_in_the_resistance_on_every_other_k_point_percent": 0.0}, "LAK": {"specific_resistance_fOhm_m2": 0.649, "conductance_per_fOhm_m2": 0.7831, "perfect_crystal's_ballistic_conductance_per_fOhm_m2": {"lower grain": 1.57, "upper grain": 1.61}, "percent_of_channels_reflected": {"lower grain": 50.2, "upper grain": 51.4}, "percent_that_must_reflect_for_want_of_a_channel_at_the_same_wavevector_of_this_cell": {"lower grain": 2.0, "upper grain": 4.0}, "change_in_the_resistance_on_every_other_k_point_percent": 0.0}}, "its_range_across_methods_as_percent_of_their_mean": 0.9, "resistivity_that_one_such_boundary_across_a_line_every_10_nm_would_add_uOhm_cm": {"r²SCAN": 6.48, "PBEsol": 6.54, "LAK": 6.49}, "the_clean_boundary": {"r²SCAN_energy_J_m2": 2.03, "specific_resistance_fOhm_m2": {"r²SCAN": 0.662, "PBEsol": 0.668, "LAK": 0.664}}, "added_resistance": {"fOhm_m2": {"r²SCAN": -0.014, "PBEsol": -0.013, "LAK": -0.015}, "as_percent_of_the_clean": {"r²SCAN": -2.1, "PBEsol": -2.0, "LAK": -2.3}, "agreement": "Every method has the resistance fall.", "fOhm_m2_on_every_other_k_point": {"r²SCAN": -0.012, "PBEsol": -0.011, "LAK": -0.014}}, "the_boundary": {"about": "In r²SCAN, against the perfect crystal with as many atoms. An atom is disturbed if its dozen or so nearest neighbours lie, as a root mean square, over 0.26 Å from their places on either side. Those counts, the distances and the holes are of the host's atoms alone. A guest's neighbours reach to 1.25 times its shortest bond to another element, allowing for the atoms' sizes.", "guests": [{"height_over_the_boundary's_plane_A": 0.8, "neighbours_A": [["Ru", 1.95], ["Ru", 2.04], ["Ru", 2.12], ["Ru", 2.13], ["Ru", 2.15]], "Voronoi_volume_A3": 9.9, "Bader_charge_e": -0.78}], "the_guest_in_the_bulk": {"sort": "an added atom", "neighbours_A": [["Ru", 2.0], ["Ru", 2.0], ["Ru", 2.0], ["Ru", 2.0], ["Ru", 2.0], ["Ru", 2.0]], "Voronoi_volume_A3": 8.0, "Bader_charge_e": -0.9}, "farthest_that_a_host_atom_moved_A": 0.3, "with_the_guests": {"repeat's_area_A2": 118.5, "excess_volume_A3_per_A2": 0.3, "disturbed_atoms_per_nm2": 32.1, "thickness_of_their_layer_A": 5.0, "change_in_pairs_within_3.24_A_per_nm2": {"Ru–Ru": -16.0}, "shortest_distances_A": {"Ru–Ru": {"here": 2.39, "in_the_bulk": 2.64}}, "roomiest_hole's_distance_to_its_atoms_A": {"here": 2.12, "in_the_bulk": 1.89}}, "clean": {"repeat's_area_A2": 118.5, "excess_volume_A3_per_A2": 0.27, "disturbed_atoms_per_nm2": 32.1, "thickness_of_their_layer_A": 5.0, "change_in_pairs_within_3.24_A_per_nm2": {"Ru–Ru": -13.5}, "shortest_distances_A": {"Ru–Ru": {"here": 2.38, "in_the_bulk": 2.64}}, "roomiest_hole's_distance_to_its_atoms_A": {"here": 2.12, "in_the_bulk": 1.89}}}, "structure": {"repeat_in_the_plane_A": [[8.3278, 0.0, 0.0], [3.4715, 14.2352, 0.0]], "lower_crystal": {"fills_the_heights_below_A": 0.0, "vectors_A": [[-8.3278, 0.0, 0.0], [-3.4715, -14.2352, 0.0], [-2.1951, 1.5626, 0.2277]], "atoms_A": [["Ru", 7.104, 7.653, -0.095], ["Ru", 6.452, 6.411, 2.144]]}, "atoms_between_A": [["Ru", 4.681, 6.591, 0.106], ["Ru", 4.902, 9.231, 0.149], ["Ru", 2.498, 8.153, 0.322], ["Ru", 2.72, 10.795, 0.375], ["Ru", 8.656, 9.708, 0.536], ["Ru", 8.861, 12.34, 0.575], ["Ru", 6.453, 11.283, 0.784], ["Ru", 6.65, 13.903, 0.825], ["Ru", 4.24, 12.843, 1.032], ["Ru", 0.973, 1.235, 1.052], ["Ru", 6.914, 0.15, 1.227], ["Ru", 7.13, 2.787, 1.265], ["Ru", 4.718, 1.711, 1.457], ["Ru", 4.901, 4.343, 1.461], ["Ru", 2.487, 3.289, 1.699], ["Ru", 2.716, 5.931, 1.751], ["Ru", 8.645, 4.855, 1.934], ["Ru", 8.852, 7.511, 1.958], ["Ru", 6.442, 6.402, 2.087], ["Ru", 6.681, 9.028, 2.139], ["Ru", 4.272, 7.979, 2.378], ["Ru", 4.474, 10.624, 2.438], ["Ru", 10.388, 9.552, 2.647], ["Ru", 10.628, 12.194, 2.711], ["Ru", 8.226, 11.048, 2.786], ["Ru", 8.447, 13.725, 2.848], ["Ru", 6.006, 12.671, 3.071], ["Ru", 2.727, 1.057, 3.096], ["Ru", 0.341, -0.006, 3.373], ["Ru", 8.878, 2.601, 3.422], ["Ru", 6.639, 4.211, 3.451], ["Ru", 6.459, 1.543, 3.518], ["Ru", 4.241, 3.09, 3.688], ["Ru", 4.496, 5.711, 3.717], ["Ru", 2.099, 4.675, 3.998], ["Ru", 2.269, 7.336, 4.003], ["Ru", 8.163, 6.259, 4.151], ["Ru", 6.028, 7.729, 4.314], ["Ru", 8.416, 8.887, 4.326], ["Ru", 6.229, 10.376, 4.341], ["Ru", 3.786, 9.405, 4.656], ["Ru", 4.06, 12.028, 4.783], ["Ru", 7.825, 12.38, 4.911], ["Ru", 9.997, 10.972, 5.031], ["Ru", 10.176, 13.561, 5.058], ["Ru", 4.498, 0.847, 5.095], ["Ru", 5.644, 14.017, 5.344], ["Ru", 2.314, 2.378, 5.428], ["Ru", 8.353, 4.091, 5.501], ["Ru", 6.032, 3.017, 5.62], ["Ru", 8.195, 1.37, 5.857], ["Ru", 4.015, 7.126, 5.88], ["Ru", 3.873, 4.425, 5.914], ["Ru", 6.22, 5.581, 6.089], ["Ru", 9.708, 6.351, 6.228], ["Ru", 5.753, 8.998, 6.452], ["Ru", 10.227, 8.892, 6.473], ["Ru", 6.043, 11.657, 6.582], ["Ru", 7.871, 8.051, 7.022], ["Ru", 3.609, 10.778, 7.029], ["Ru", 8.115, 13.364, 7.084], ["Ru", 1.688, 4.099, 7.29], ["Ru", 4.227, 13.343, 7.391], ["Ru", 5.297, 1.604, 7.441], ["C", 0.883, 1.235, 7.513], ["Ru", 8.373, 10.761, 7.576], ["Ru", 7.338, 3.323, 7.83], ["Ru", 3.47, 5.801, 7.913], ["Ru", 2.834, 0.809, 7.933], ["Ru", 3.971, 8.403, 8.152], ["Ru", 10.257, 12.508, 8.172], ["Ru", 7.997, 5.785, 8.206], ["Ru", 3.678, 3.257, 8.527], ["Ru", 5.96, 10.097, 8.645], ["Ru", 7.49, 0.839, 8.68], ["Ru", 9.894, 7.496, 8.702], ["Ru", 5.65, 4.982, 8.924], ["Ru", 6.587, 12.582, 8.972], ["Ru", 10.523, 10.037, 9.08], ["Ru", 1.189, 2.495, 9.228], ["Ru", 6.191, 7.536, 9.331], ["Ru", 5.087, 0.001, 9.505], ["Ru", 4.176, 11.723, 9.607], ["Ru", 1.808, 5.051, 9.71], ["Ru", 8.159, 9.215, 9.788], ["Ru", 5.798, 2.537, 9.896], ["Ru", 1.372, -0.001, 10.054], ["Ru", 3.808, 6.755, 10.204], ["Ru", 8.771, 11.734, 10.224], ["Ru", 7.761, 4.202, 10.349], ["Ru", 4.425, 9.264, 10.573], ["Ru", 3.367, 1.688, 10.581], ["Ru", 8.38, 6.741, 10.72], ["Ru", 10.748, 13.416, 10.74], ["Ru", 4.024, 4.214, 10.979], ["Ru", 6.394, 10.953, 11.046], ["Ru", 7.954, 1.708, 11.206], ["Ru", 10.345, 8.428, 11.236], ["Ru", 5.989, 5.922, 11.442], ["Ru", 7.045, 13.472, 11.465], ["Ru", 10.988, 10.956, 11.633], ["Ru", 1.612, 3.414, 11.725], ["Ru", 6.62, 8.437, 11.843], ["Ru", 5.554, 0.911, 11.961], ["Ru", 4.629, 12.639, 12.146], ["Ru", 2.256, 5.954, 12.157], ["Ru", 8.579, 10.131, 12.339], ["Ru", 6.213, 3.447, 12.366], ["Ru", 1.816, 0.919, 12.573], ["Ru", 4.223, 7.645, 12.649], ["Ru", 9.242, 12.654, 12.78], ["Ru", 8.178, 5.136, 12.851], ["Ru", 4.862, 10.174, 13.044], ["Ru", 3.799, 2.621, 13.071], ["Ru", 8.817, 7.664, 13.25], ["Ru", 7.741, 0.115, 13.29], ["Ru", 4.453, 5.152, 13.486], ["Ru", 6.835, 11.855, 13.535], ["Ru", 8.394, 2.645, 13.716], ["Ru", 2.456, 9.349, 13.743], ["Ru", 4.02, 0.147, 13.956], ["Ru", 6.418, 6.845, 13.967], ["Ru", 3.106, 11.87, 14.157], ["Ru", 2.04, 4.334, 14.212], ["Ru", 7.06, 9.369, 14.38], ["Ru", 5.993, 1.835, 14.446], ["Ru", 2.685, 6.87, 14.63], ["Ru", 5.081, 13.561, 14.659], ["Ru", 6.642, 4.364, 14.861], ["Ru", 9.03, 11.06, 14.874], ["Ru", 2.268, 1.854, 15.081], ["Ru", 4.654, 8.559, 15.12], ["Ru", 9.683, 13.585, 15.301], ["Ru", 8.608, 6.051, 15.344], ["Ru", 5.307, 11.087, 15.541], ["Ru", 4.238, 3.547, 15.582]], "upper_crystal": {"fills_the_heights_above_A": 15.667, "vectors_A": [[-8.3278, 0.0, 0.0], [-3.4715, -14.2352, 0.0], [-4.3766, -2.5046, 0.2277]], "atoms_A": [["Ru", 10.789, 9.349, 13.751], ["Ru", 9.259, 8.578, 15.762]]}}, "run_times": ["relaxations of the guest in the boundary's holes, on the learned potential PET-MAD (272 atoms): 782 s on 32 vCPUs (Intel Xeon).", "r²SCAN relaxation of the boundary with its guest, in our DFT code (272 atoms): 29 s on one H200.", "r²SCAN single points of the grains' perfect crystals, in our DFT code, 2 runs (2 atoms): 7 to 12 s each on one H200.", "r²SCAN relaxation of the clean boundary, in our DFT code (270 atoms): 11 s on one H200.", "relaxations of the guest in the perfect crystal's holes, on the learned potential PET-MAD (145 atoms): 63 s on 16 vCPUs (Intel Xeon).", "r²SCAN relaxation of the guest in the perfect crystal, in our DFT code, 3 runs (144 to 145 atoms): 190 to 307 s each on 16 vCPUs (AMD EPYC).", "r²SCAN single point of the perfect supercell, in our DFT code (144 atoms): 56 s on 16 vCPUs (AMD EPYC).", "r²SCAN single point of the guest in the perfect crystal, in our DFT code (145 atoms): 96 s on one H200.", "r²SCAN single point of the perfect supercell, in our DFT code (144 atoms): 72 s on one H200.", "PBEsol relaxation of the bulk, in our DFT code (2 atoms): 8 s on 16 vCPUs (AMD EPYC).", "PBEsol single point of the guest in the perfect crystal, in our DFT code (145 atoms): 54 s on one H200.", "PBEsol single point of the perfect supercell, in our DFT code (144 atoms): 40 s on one H200.", "RPBE relaxation of the bulk, in our DFT code (2 atoms): 9 s on 16 vCPUs (AMD EPYC).", "RPBE single point of the guest in the perfect crystal, in our DFT code (145 atoms): 67 s on one H200.", "RPBE single point of the perfect supercell, in our DFT code (144 atoms): 44 s on one H200.", "r²SCAN single point of the bicrystal with its guests, in our DFT code (272 atoms): 170 s on one H200.", "PBEsol single point of the bicrystal with its guests, in our DFT code (272 atoms): 95 s on one H100.", "PBEsol single points of the grains' perfect crystals, in our DFT code (2 atoms): 11 s on one H200.", "RPBE single point of the bicrystal with its guests, in our DFT code (272 atoms): 97 s on one H200.", "RPBE single points of the grains' perfect crystals, in our DFT code (2 atoms): 26 s on one H200.", "r²SCAN single point of the bicrystal, in our DFT code (270 atoms): 165 s on one H200.", "PBEsol single point of the bicrystal, in our DFT code (270 atoms): 92 s on one H200.", "RPBE single point of the bicrystal, in our DFT code (270 atoms): 92 s on one H200.", "r²SCAN transmission in our DFT code, 2 runs (399 to 400 atoms): 454 to 461 s each on one H200.", "PBEsol transmission in our DFT code, 2 runs (399 to 400 atoms): 405 to 406 s each on one H200.", "LAK transmission in our DFT code, 2 runs (399 to 400 atoms): 509 to 567 s each on one H200.", "r²SCAN relaxation of the boundary with its guests taken out again, in our DFT code (270 atoms): 25 s on one H200."]}